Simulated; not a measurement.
{"formula": "BeCdGe2P4", "space_group": "I-4", "property": "point defect", "of": {"defect": "Li on Be's site"}, "method": {"name": "HSE06 supercell at one k-point, with the atoms held where r²SCAN left them after a search in PBEsol, and corrected for its size", "program": "VASP 6.6.1, with our DFT code for the band gap and the permittivities, and pydefect 0.10.1 for the correction"}, "notes": ["Charges from +1 to −1 were calculated, in a supercell of 48 atoms whose images lie 10.1 Å apart. There, at one mean-value k-point, away from Γ, VASP relaxed eight defect structures with PBEsol, and then, with r²SCAN, the best at each charge that the defect held. A relaxation stops, often at its first step in the second functional, once it is predicted to gain under 4 meV more in the first or 8 meV in the second, and that gain is counted. One that runs out of steps may have up to 50 meV left. The size correction (after Kumagai and Oba) uses a static permittivity of 12.0 to 12.4 by axis.", "Only the nearest neighbours are listed, so longer bonds may be left out.", "The remaining notes are on the crystal's structure and ground state.", "The gap in r²SCAN is typically 20 to 30% too narrow, by our tests."], "caution": "Some of these results are doubtful; see the notes after them.", "structure": {"cell": {"a": 5.444, "c": 10.735}, "sites": [["Be", "2a", 0, 0, 0], ["Cd", "2c", 0, 0.5, 0.25], ["Ge", "2b", 0, 0, 0.5], ["Ge", "2d", 0, 0.5, 0.75], ["P", "8g", 0.2247, 0.2538, 0.8854]], "relaxed_in": "r²SCAN", "starting_structure": "a calculated one from the Open Quantum Materials Database"}, "values": {"host_band_gap_eV": 1.72, "stable_charges": [0, -1], "transition_levels": [{"charges": "0/-1", "above_valence_band_eV": null, "below_conduction_band_eV": null}]}, "ground_state": {"method": "r²SCAN", "program": "our DFT code", "energy_above_hull_meV_per_atom": 44, "magnetic_order": "none"}, "notes_on_the_results": {"notes": ["VASP then ran HSE06 on two of the defect's structures and on the perfect cell, with the atoms held. Those are the states that were stable in r²SCAN or might become so, and the hybrid hasn't tested any other charge. The valence-band top is the perfect cell's highest level, moved by r²SCAN's step from its k-point to the true top, and the gap of 1.7 eV is HSE06's by our DFT code.", "A carrier is widely spread in the hybrid. In so small a cell its exchange with itself and the size correction then make its level too deep, so that isn't settled. In our tests such acceptors came out 0.15 to 0.35 eV deeper than measured.", "As the Fermi level rises through the gap, the defect's charge goes from 0 to −1. (0/−1) isn't settled, and came out 0.22 eV above the valence-band top and 1.50 eV below the conduction-band bottom. No positive state was found to be stable in the gap.", "Counting from the valence-band top, the study from r²SCAN's energies, in the same gap, has (0/−1) shallow, about 0.036 eV from the valence-band top by a hydrogen-like model.", "At a charge of −1, it has 4 P at 2.36 Å, where Be had 4 P at 2.22 Å. At a charge of 0, with one unpaired electron, it has 4 P at 2.37 Å, where Be had 4 P at 2.22 Å.", "At a charge of 0 a carrier has a wide orbital, which in so small a cell gains up to 0.14 eV too much by exchange with itself, so it may be bound that much less."], "on_the_method": {"known_error": "Only two deep acceptors' levels were checked, which were 0.06 and 0.13 eV deeper than measured."}}, "run_times": {"this_property": ["Our DFT code, r²SCAN single point (8 atoms, 75 k-points): 9 s on 4 vCPUs (Intel Xeon Platinum 8259CL).", "Our DFT code, HSE06 single point with band energies (8 atoms, 5×5×5 k-mesh, bands at 4 k-points): 77 s on 16 vCPUs (Intel Xeon).", "Our DFT code, r²SCAN single point with band energies (8 atoms, 128 k-points, bands at 4 k-points): 9 s on 4 vCPUs (Intel Xeon).", "Our DFT code, r²SCAN DFPT Γ-point phonons, permittivity and Born charges with their ground state (8 atoms, 5×5×5 k-mesh, further k-points of its own for the field's response): 23 s on 16 vCPUs (AMD EPYC).", "pydefect, finite-size charge corrections, 8 runs: 1 to 2 s each on 4 vCPUs (AMD EPYC), summing to 15 s.", "Its runs, timed or not, include those on the perfect crystal, and the semilocal search for the defect's structures."]}}